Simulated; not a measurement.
{"formula": "RaPrCuS3", "space_group": "Cmcm", "property": "relaxed structure and formation energy", "method": {"name": "r²SCAN+rVV10", "program": "our DFT code", "known_error": "On compounds with a large volume per atom in our tests, it missed measured formation enthalpies by 0.06 eV per atom and volumes by 1.7% on average."}, "notes": ["DFT took every step of the relaxation. No distortion of lower symmetry was looked for, except any that an order of spins or orbitals brings, so the crystal may be unstable against one.", "The values with spin–orbit coupling rest on a further run, with no atom moved. All the others leave it out.", "The hull is built from a list of measured and predicted phases of these elements, in the same method. Most of those were relaxed by a learned potential and then loosely by DFT, which in a few left the potential's cell as it was.", "A label such as S1 counts that element's sites, in the structure's order.", "The formation energy is relative to bcc Ra, double hcp Pr, fcc Cu and orthorhombic S₈.", "Nearly all the compounds of Ra from which the hull is built are copies of like elements' compounds, so a missing competing phase is likelier than usual.", "Pr is calculated as trivalent, with its 4f electrons held in the core, so their moment and levels are left out. Its PAW file is pslibrary's, regenerated with an added f projector that was set by agreement with VASP.", "Holding 4f in the core leaves false steps in formation energy from one lanthanide to the next. The energy above the hull mostly cancels these steps. A frozen 4f shell overstates the lanthanides' contraction. In our r²SCAN tests against measured cells, insulators' volumes were typically 2% too large with Pr or Nd and 1 to 2% too small with Dy to Tm, against 0.5% too large with Y, La or Lu.", "Radium has no stable isotope, so this crystal is radioactive.", "r²SCAN+rVV10 puts Cu's and Ag's filled d levels too high, so such a compound's gap is typically 0.6 to 1.1 eV too narrow, and can close.", "Its values with spin–orbit coupling are our DFT code's without it, plus the changes that VASP finds in r²SCAN, since our DFT code can't add it with our PAW files that hold 4f electrons in the core."], "values": {"formation_energy_eV_per_atom": -1.91, "energy_above_hull_meV_per_atom": 0, "band_gap_eV": 1.39, "gap_is_direct": false, "least_direct_gap_eV": 1.58, "density_g_per_cm3": 5.78, "volume_Å3_per_atom": 25.23, "magnetic_order_without_4f_moments": "none", "formation_energy_with_spin_orbit_eV_per_atom": -1.903, "band_gap_with_spin_orbit_eV": 1.37, "least_direct_gap_with_spin_orbit_eV": 1.56, "dimensions_of_bonding": 3, "is_polar": false, "nearest_neighbours_Å": {"Cu–S": 2.34, "Pr–S": 2.8, "Ra–S": 3.22}, "neighbours": {"Ra": "8 S (2 at 3.22, 4 at 3.29 and 2 at 3.72 Å) and 2 Cu at 3.71 Å [1 more S at 4.42 Å]", "Pr": "6 S (2 at 2.80 and 4 at 2.87 Å) and 4 Cu at 3.40 Å [PrS₆ octahedron]", "Cu": "4 S (2 at 2.34 and 2 at 2.47 Å) and 4 Pr at 3.40 Å [CuS₄ tetrahedron]", "S1": "2 Cu at 2.47 Å (114° apart), 2 Pr at 2.80 Å and 2 Ra at 3.22 Å", "S2": "1 Cu at 2.34 Å, 2 Pr at 2.87 Å and 3 Ra (2 at 3.29 and 1 at 3.72 Å)"}, "lowest_mixture_of_other_formulas": [{"formula": "RaPr2S4", "space_group": "Pnma", "share_of_atoms": 0.583, "formation_energy_eV_per_atom": -2.398, "structure_is_by_analogy": true}, {"formula": "RaCu3S3", "space_group": "Pm-3n", "share_of_atoms": 0.292, "formation_energy_eV_per_atom": -0.919, "structure_is_by_analogy": true}, {"formula": "RaS", "space_group": "Fm-3m", "share_of_atoms": 0.083, "formation_energy_eV_per_atom": -2.289, "structure_is_by_analogy": true}, {"formula": "Cu", "share_of_atoms": 0.042}], "energy_above_that_mixture_meV_per_atom": -53}, "structure": {"cell": {"a": 4.13, "b": 13.791, "c": 10.63}, "sites": [["Ra", "4c", 0, 0.2578, 0.25], ["Pr", "4a", 0, 0, 0], ["Cu", "4c", 0, 0.5347, 0.25], ["S", "4c", 0, 0.937, 0.25], ["S", "8f", 0, 0.3666, 0.5706]], "relaxed_in": "r²SCAN+rVV10", "before_relaxation": {"source": "a guess, made by putting other elements into another crystal's structure, with its cell estimated from like compounds, by learned potentials and a fit to DFT's volumes", "space_group": "Cmcm", "cell": {"a": 4.167, "b": 13.764, "c": 10.78}, "sites": [["Ra", "4c", 0, 0.2546, 0.25], ["Pr", "4a", 0, 0, 0], ["Cu", "4c", 0, 0.5312, 0.25], ["S", "4c", 0, 0.931, 0.25], ["S", "8f", 0, 0.3663, 0.5737]]}}, "notes_on_the_results": {"notes": ["Through its 8 S, Ra shares faces with 2 Ra, edges with 4 Ra, 6 Pr and 3 Cu, and corners with 4 Pr and 4 Cu. Through its 6 S, Pr shares edges with 6 Ra, 2 Pr and 4 Cu, and corners with 4 Ra and 2 Pr (Pr–S–Pr 144°). Through its 4 S, Cu shares edges with 3 Ra and 4 Pr, and corners with 4 Ra and 2 Cu (Cu–S–Cu 114°).", "Another structure of this formula, one built by analogy with a form of BaLaCuS₃, in space group Pnma, lies 22 meV per atom above the crystal.", "The relaxed crystal is itself among the listed phases, one built by analogy with a form of BaGdCuS₃.", "No moments survive from a start with parallel spins.", "The band gap is indirect, from Γ to the zone-boundary point k = (0, 1, 0). The least direct gap lies at the zone-boundary point k = (0, 1, 0). Here k is in the reciprocal axes of the conventional cell.", "In VASP's r²SCAN, the gap with spin–orbit coupling is 1.42 eV, against 1.44 eV without it."]}, "run_times": {"relaxation_and_ground_state": ["Our DFT code, r²SCAN+rVV10 single point, 2 runs (12 atoms): 27 s (144 k-points) and 40 s (48 k-points, spin-polarised) on 4 vCPUs (AMD EPYC).", "Our DFT code, r²SCAN+rVV10 relaxation (12 atoms, 48 k-points, 7 steps): 55 s on 16 vCPUs (Intel Xeon).", "Our DFT code, r²SCAN+rVV10 single point with band energies (12 atoms, 48 k-points, bands at 52 k-points): 10 s on 16 vCPUs (AMD EPYC).", "Our DFT code, r²SCAN+rVV10 single point with band energies (12 atoms, 48 k-points, bands at 8 k-points): 19 s on 4 vCPUs (AMD EPYC)."]}}